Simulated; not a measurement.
{"formula": "RbLiUS3", "space_group": "Cmcm", "property": "magnetic ordering temperature, exchange couplings and magnons", "method": {"name": "r²SCAN+rVV10 fit to collinear orders' energies, with a classical Monte Carlo", "program": "The DFT code and UppASD 6.0.2", "known_error": "Our tests had too few crystals with such spins to give its error."}, "notes": ["These values belong to the calculated collinear order, which may well not be the real one, and another order would have others.", "The couplings are from the energies of collinear orders, with the relaxed crystal held. 12 runs were made, in cells of up to 24 atoms. The k-meshes have 32 to 80 points. The order's distortion, which is averaged out of the structure, is left out of these runs too. It lowers the calculated order, so the model can understate that order's stability and its ordering temperature.", "The Curie–Weiss temperature is much rougher than an ordering temperature, and can have the wrong sign where couplings compete.", "With the same couplings, quantum spins S would have mean-field and Curie–Weiss temperatures (S + 1)/S times as large as these classical ones.", "The remaining notes are on the crystal's structure and ground state.", "A partly filled 5f shell has several states in r²SCAN, and a calculation can end in one that is up to 0.1 eV per atom above the lowest, with another gap and another ranking of the magnetic orders.", "The ground state's moments on uranium are the spins alone, without the orbital moments that spin–orbit coupling brings. The real moments on uranium, and their order, may be quite different, or they may vanish.", "r²SCAN puts the filled 5f levels of uranium too high and the empty ones too low, so the real gap may be much wider than r²SCAN's.", "With spin–orbit coupling a gap in r²SCAN+rVV10 is usually too narrow, so it needn't be nearer the real one than the gap without.", "r²SCAN+rVV10 can choose the wrong magnetic order, or give one to a crystal that really has none."], "caution": "Some of these results are doubtful; see the notes after them.", "values": {"neel_temperature_K": null}, "structure": {"cell": {"a": 4.116, "b": 13.987, "c": 10.547}, "sites": [["Rb", "4c", 0, 0.2605, 0.25], ["Li", "4c", 0, 0.5387, 0.25], ["U", "4a", 0, 0, 0], ["S", "4c", 0, 0.9492, 0.25], ["S", "8f", 0, 0.3789, 0.5518]], "relaxed_in": "r²SCAN+rVV10", "starting_structure": "a calculated one from the Open Quantum Materials Database"}, "ground_state": {"method": "r²SCAN+rVV10", "program": "dft", "energy_above_hull_meV_per_atom": 0, "magnetic_order": "antiferromagnetic"}, "notes_on_the_results": {"notes": ["Because of the f moments of U, none of the figures below is given as a value.", "They are fitted to E = −Σ J e·e over pairs of unit vectors, so a positive J favours parallel spins. There are 4 couplings, out to 7.3 Å, which take in those of longer bonds. Of the couplings, 1 is too small to tell from none, and taken as none. The model lacks a coupling between spins two steps apart along a row of neighbours, at 8.2 Å, which no order in a merely doubled cell can show. The fit misses the energies by 0.04 meV per spin, where those energies span 22 meV per spin. The spins are U 2.0 μB, by the orders' net moments. Spin–orbit coupling is left out, and the functional describes the f moments of U badly, so what follows may be far from the truth. One of the orders lies 16 meV per spin below the calculated order.", "The chief couplings in meV, each with the first atom's number of such neighbours and how their spins lie: U–U +9.4 (2 at 4.12 Å, opposed), +1.3 (2 at 5.27 Å, parallel), −0.8 (4 at 6.69 Å, opposed).", "All of one atom's couplings add up to: U −12.9 meV. In such a sum each counts as positive where it favours this order. In the model, parallel spins lie 16 meV per spin below this order, with the structure held.", "Cooled in UppASD, the model ends in a spiral or canted state, 16 meV per spin below this order. In that state the U–U pairs at 4.12 Å that are opposed in this order have a mean cosine of +1.00, and the U–U pairs at 5.27 Å that are parallel in this order have a mean cosine of −1.00.", "In a classical Monte Carlo (UppASD) the cooled state orders at 12 K, against 74 K in mean field. That state isn't the collinear order that was calculated. In one direction its order has next to no stiffness, since its layers or chains are hardly coupled or since couplings cancel, and a lone layer or chain of such spins never quite orders. So the Monte Carlo's figure is only an estimate: the temperature at which the order spreads across the finite sample that was simulated, or across one of its layers. Whether and where the real crystal orders would depend on its anisotropy and on quantum fluctuations, which are left out. The Curie–Weiss temperature is +71 K for these classical spins.", "The remaining notes are on the crystal's structure and ground state.", "In its magnetic order, a distortion shifts atoms by up to 0.01 Å, which is averaged out in the structure that is given."]}, "run_times": {"this_property": ["r²SCAN+rVV10 single point, 11 runs (spin-polarised): from 19 s (12 atoms, 80 k-points) to 46 s (24 atoms, 32 k-points) on 16 vCPUs (Intel Xeon), summing to 5.7 min.", "r²SCAN+rVV10 single point (12 atoms, 80 k-points, spin-polarised): 50 s on 4 vCPUs (Intel Xeon).", "UppASD, classical Heisenberg Monte Carlo temperature scan with the model's ground state (4 spins and 16 couplings per cell, supercells of some thousands of spins): 2.0 min on 16 vCPUs (AMD EPYC).", "Together these used 2.1 vCPU-hours."]}}